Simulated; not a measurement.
{"formula": "K2LaSmSe4", "space_group": "P2/m", "property": "refractive index and optical absorption", "method": {"name": "r²SCAN+rVV10 by independent particles, moved to HSE06's gap, without excitons, local fields, phonons or spin–orbit coupling", "program": "our DFT code", "known_error": "We have no test with 4f electrons held in the core, and in our tests on 54 other crystals with direct gaps over 1.2 eV, it missed the refractive index measured below the gap by 3% on average."}, "notes": ["The 4f electrons of Sm are held in the core, so every transition from or to them is missing, and the real crystal can absorb light below these onsets. r²SCAN+rVV10 misplaces the f levels of La, so the transitions from or to them are unreliable.", "The onsets share the error of HSE06's gap. In our tests on six semiconductors with 4f electrons in the core, HSE06's gap was narrower than the measured one, mostly an edge of absorption, by 0.35 eV on average and by up to 0.6.", "The remaining notes are on the crystal's structure and ground state.", "Sm is calculated as trivalent, with its 4f electrons held in the core, so their moment and levels are left out. Its PAW file is pslibrary's, regenerated with an added f projector that was set by agreement with VASP.", "Sm's empty 4f level may really lie below the conduction band, and narrow the gap.", "The gap in r²SCAN+rVV10 is usually too narrow, unless a real 4f level lies inside it."], "values": {"refractive_index_at_long_wavelengths": 2.27, "electronic_permittivity": 5.17, "refractive_index_at_589_nm": 2.43, "refractive_index_at_589_nm_by_polarisation": {"perpendicular to the ab plane": 2.3, "along b": 2.49, "along a": 2.49}, "birefringence_at_long_wavelengths": 0.134, "birefringence_at_589_nm": 0.183, "abbe_number": 10, "onset_of_direct_absorption_at_1_per_μm_eV": 3.23, "onset_above_band_gap_eV": 0.45, "onset_of_direct_absorption_at_10_per_μm_eV": 3.41, "direct_absorption_at_589_nm_per_μm": 0, "efficiency_of_an_ideal_solar_cell_0.5_μm_thick_by_direct_absorption_percent": 2.5}, "structure": {"cell": {"a": 7.51, "b": 4.333, "c": 7.957, "beta": 108.33}, "sites": [["K", "1a", 0, 0, 0], ["K", "1e", 0.5, 0.5, 0], ["La", "1f", 0, 0.5, 0.5], ["Sm", "1g", 0.5, 0, 0.5], ["Se", "2m", 0.2453, 0, 0.7151], ["Se", "2n", 0.2688, 0.5, 0.2876]], "relaxed_in": "r²SCAN+rVV10", "starting_structure": "a calculated one from the Alexandria database"}, "ground_state": {"method": "r²SCAN+rVV10", "program": "our DFT code", "energy_above_hull_meV_per_atom": 4, "magnetic_order_without_4f_moments": "none"}, "notes_on_the_results": {"notes": ["Every transition is moved up by 0.44 eV, which makes the least direct gap 2.81 eV, as in HSE06. The band gap in HSE06 is 2.79 eV, and without phonons nothing is absorbed between the two.", "The transition across r²SCAN+rVV10's least direct gap, at Γ, is weak: its Kane energy 2|p|²/m is 0.02 eV, as a mean over polarisations. That is summed over the 2 transitions within about 0.03 eV of the lowest. The first transition at that point whose mean Kane energy is 1 eV or more lies 0.51 eV higher.", "Direct absorption that is under 1 per μm, but can still matter in a thick piece, begins at the least direct gap of 2.81 eV.", "Some polarisation reaches 1 per μm at 3.19 eV, and at 3.32 eV all of them do, a spread of 0.13 eV. The first polarisation lies along b and the last perpendicular to the ab plane, 90° apart.", "Up to 10 eV, the mean ε₂, smoothed by 0.1 eV, has peaks of 7.1 at 3.9 eV and 8.3 at 6.8 eV.", "Sunlight (AM1.5G) offers 3.2 mA/cm² above the band gap of 2.79 eV, of which a film 500 nm thick on a mirror, with no reflection at its front, absorbs 1.1. With only the radiative loss of a perfect absorber with that gap, a film's efficiency would be 2.5%."]}, "run_times": {"this_property": ["Our DFT code, HSE06 single point with band energies (8 atoms, 48 k-points, bands at 6 k-points): 3.3 min on 16 vCPUs (Intel Xeon).", "Our DFT code, r²SCAN+rVV10 single point with independent-particle optics (8 atoms, 72 k-points, 36-point k-mesh for the optics, 113 bands, k·p interpolation between the k-points): 84 s on 4 vCPUs (Intel Xeon).", "Our DFT code, r²SCAN+rVV10 single point with independent-particle optics (8 atoms, 72 k-points, 1 k-point for the optics, 33 empty bands): 44 s on 4 vCPUs (Intel Xeon).", "Together these used 61 vCPU-minutes."]}}